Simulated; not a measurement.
{"material": "amorphous Zr₀.₇La₀.₃O₁.₁₃N₀.₄₈ on 4H-SiC", "family": "amorphous insulators on GaN and silicon carbide", "design": {"channel": "4H-SiC", "host": "Zr", "guest": "La", "share": 0.3, "nitrogen": 0.3}, "what": "one periodic stack of amorphous Zr₀.₇La₀.₃O₁.₁₃N₀.₄₈ and 4H-SiC(0001), with two interfaces", "formula": "La11Zr26C120H24N21O49Si120", "method": "Quenched from the melt with the learned potential PET-MAD, and partly relaxed in r²SCAN with the channel's inner planes held. The barriers use this stack's line-up, HSE06 edges for the channel, and dielectric-dependent PBE0 edges for the vibrating glass. The channel is two mirrored halves, whose backs are capped with hydrogen and face each other across a gap.", "check_against_measurements": {"summary": "Barriers for holes were compared with 18 photoemission values from three groups, mostly of simple oxides on GaN. A change of insulator within one group's values was 0.63 eV off, against 1.03 eV for predicting no change, but among the metal oxides alone it was hardly better than predicting no change. Barriers for electrons failed the same check (1.6 eV off, no better than no change), and oxynitrides, the interface's own dipole and the other properties are unchecked.", "properties": {"barrier for holes": {"bar": "missed, with an error in a change of 0.63 eV, where 0.5 was allowed and predicting no change gives 1.03", "least_change_taken_as_resolved": "0.65 eV"}}, "failed": {"barrier for electrons": "an error in a change of 1.63 eV, against a bar of 0.50 and 1.60 for predicting no change"}}, "known_limit": "Against 12 measured cases on GaN and SiC, ten of this method's conduction edges were within about 0.8 eV, as often high as low. MgO's was about 3 eV too low, and that of an oxide of Al and Ti 1.5 eV too high. So a change in the barrier for electrons between insulators was no better than predicting none.", "caveats": ["By our own rule, a cell is partly crystallised if its cations' strongest Bragg peak is over half a perfect crystal's. Glassy ones have 0.15 to 0.4 of it, and some lie between.", "The hybrid's gaps of these glasses can miss those of real films by about 2 eV either way. Silica's is 9.9 eV against a measured 8.9 (Afanas'ev and Stesmans, 2000), and MgO's barriers on GaN are 2.3 eV for holes and 0.1 for electrons, against a measured 1.2 and 2.8 (Supardan and colleagues, 2019)."], "quench_ps": 13.8, "partly_crystallised": false, "strongest_bragg_peak_of_the_cations": 0.344, "barriers_ev": {"electrons": -0.56, "holes": 1.299}, "r2scan_gap_at_one_k_point_ev": 1.814, "largest_force_left_ev_angstrom": 0.165, "structure_from_learned_potential": {"lattice_angstrom": [[9.228, 5.328, 0.0], [-9.228, 5.328, 0.0], [0.0, 0.0, 45.505]], "sites_fractional": [["Si", 0.0002, 0.5022, 0.6031], ["Si", 0.1687, 0.8346, 0.6026], ["Si", 0.0008, 0.0069, 0.603], ["Si", 0.1738, 0.3383, 0.5997], ["Si", 0.3341, 0.6691, 0.601], ["Si", 0.3352, 0.1705, 0.6034], ["Si", 0.5033, 0.5039, 0.5997], ["Si", 0.6667, 0.8388, 0.6006], ["Si", 0.504, 0.0037, 0.6027], ["Si", 0.6695, 0.3372, 0.6047], ["Si", 0.8315, 0.6716, 0.604], ["Si", 0.8374, 0.1707, 0.6011], ["C", 0.1652, 0.6672, 0.5882], ["C", 0.336, 0.0032, 0.5896], ["C", 0.1695, 0.1691, 0.5881], ["C", 0.3371, 0.5044, 0.5869], ["C", 0.4993, 0.8373, 0.5878], ["C", 0.5033, 0.3349, 0.5889], ["C", 0.6686, 0.6715, 0.5876], ["C", 0.8354, 0.0044, 0.5877], ["C", 0.6696, 0.1715, 0.5892], ["C", 0.8338, 0.5032, 0.59], ["C", 0.0012, 0.8373, 0.5899], ["C", 0.0038, 0.3377, 0.5886], ["Si", 0.1658, 0.6666, 0.5469], ["Si", 0.3337, 0.0004, 0.5474], ["Si", 0.1672, 0.1665, 0.5468], ["Si", 0.334, 0.5008, 0.546], ["Si", 0.4996, 0.8343, 0.5466], ["Si", 0.5009, 0.3331, 0.5471], ["Si", 0.6675, 0.6675, 0.5466], ["Si", 0.8339, 0.0007, 0.5466], ["Si", 0.6668, 0.1676, 0.5472], ["Si", 0.8331, 0.5006, 0.5477], ["Si", 0.9999, 0.8338, 0.5477], ["Si", 0.0004, 0.3343, 0.5468], ["C", 0.1667, 0.5, 0.5332], ["C", 0.3333, 0.8333, 0.5332], ["C", 0.1667, 1.0, 0.5332], ["C", 0.3333, 0.3333, 0.5332], ["C", 0.5, 0.6667, 0.5332], ["C", 0.5, 0.1667, 0.5332], ["C", 0.6667, 0.5, 0.5332], ["C", 0.8333, 0.8333, 0.5332], ["C", 0.6667, 1.0, 0.5332], ["C", 0.8333, 0.3333, 0.5332], ["C", 0.0, 0.6667, 0.5332], ["C", 0.0, 0.1667, 0.5332], ["Si", 0.1667, 0.5, 0.4916], ["Si", 0.3333, 0.8333, 0.4916], ["Si", 0.1667, 1.0, 0.4916], ["Si", 0.3333, 0.3333, 0.4916], ["Si", 0.5, 0.6667, 0.4916], ["Si", 0.5, 0.1667, 0.4916], ["Si", 0.6667, 0.5, 0.4916], ["Si", 0.8333, 0.8333, 0.4916], ["Si", 0.6667, 1.0, 0.4916], ["Si", 0.8333, 0.3333, 0.4916], ["Si", 0.0, 0.6667, 0.4916], ["Si", 0.0, 0.1667, 0.4916], ["C", 0.1667, 0.6667, 0.4777], ["C", 0.3333, 0.0, 0.4777], ["C", 0.1667, 0.1667, 0.4777], ["C", 0.3333, 0.5, 0.4777], ["C", 0.5, 0.8333, 0.4777], ["C", 0.5, 0.3333, 0.4777], ["C", 0.6667, 0.6667, 0.4777], ["C", 0.8333, 0.0, 0.4777], ["C", 0.6667, 0.1667, 0.4777], ["C", 0.8333, 0.5, 0.4777], ["C", 0.0, 0.8333, 0.4777], ["C", 0.0, 0.3333, 0.4777], ["Si", 0.1667, 0.6667, 0.4362], ["Si", 0.3333, 0.0, 0.4362], ["Si", 0.1667, 0.1667, 0.4362], ["Si", 0.3333, 0.5, 0.4362], ["Si", 0.5, 0.8333, 0.4362], ["Si", 0.5, 0.3333, 0.4362], ["Si", 0.6667, 0.6667, 0.4362], ["Si", 0.8333, 0.0, 0.4362], ["Si", 0.6667, 0.1667, 0.4362], ["Si", 0.8333, 0.5, 0.4362], ["Si", 0.0, 0.8333, 0.4362], ["Si", 0.0, 0.3333, 0.4362], ["C", 1.0, 0.5, 0.4225], ["C", 0.1667, 0.8333, 0.4225], ["C", 0.0, 0.0, 0.4225], ["C", 0.1667, 0.3333, 0.4225], ["C", 0.3333, 0.6667, 0.4225], ["C", 0.3333, 0.1667, 0.4225], ["C", 0.5, 0.5, 0.4225], ["C", 0.6667, 0.8333, 0.4225], ["C", 0.5, 1.0, 0.4225], ["C", 0.6667, 0.3333, 0.4225], ["C", 0.8333, 0.6667, 0.4225], ["C", 0.8333, 0.1667, 0.4225], ["Si", 1.0, 0.5, 0.3809], ["Si", 0.1667, 0.8333, 0.3809], ["Si", 0.0, 0.0, 0.3809], ["Si", 0.1667, 0.3333, 0.3809], ["Si", 0.3333, 0.6667, 0.3809], ["Si", 0.3333, 0.1667, 0.3809], ["Si", 0.5, 0.5, 0.3809], ["Si", 0.6667, 0.8333, 0.3809], ["Si", 0.5, 1.0, 0.3809], ["Si", 0.6667, 0.3333, 0.3809], ["Si", 0.8333, 0.6667, 0.3809], ["Si", 0.8333, 0.1667, 0.3809], ["C", 0.1667, 0.6667, 0.367], ["C", 0.3333, 0.0, 0.367], ["C", 0.1667, 0.1667, 0.367], ["C", 0.3333, 0.5, 0.367], ["C", 0.5, 0.8333, 0.367], ["C", 0.5, 0.3333, 0.367], ["C", 0.6667, 0.6667, 0.367], ["C", 0.8333, 0.0, 0.367], ["C", 0.6667, 0.1667, 0.367], ["C", 0.8333, 0.5, 0.367], ["C", 0.0, 0.8333, 0.367], ["C", 0.0, 0.3333, 0.367], ["H", 0.1667, 0.6667, 0.3435], ["H", 0.3333, 0.0, 0.3435], ["H", 0.1667, 0.1667, 0.3435], ["H", 0.3333, 0.5, 0.3435], ["H", 0.5, 0.8333, 0.3435], ["H", 0.5, 0.3333, 0.3435], ["H", 0.6667, 0.6667, 0.3435], ["H", 0.8333, 0.0, 0.3435], ["H", 0.6667, 0.1667, 0.3435], ["H", 0.8333, 0.5, 0.3435], ["H", 0.0, 0.8333, 0.3435], ["H", 0.0, 0.3333, 0.3435], ["Si", 0.9955, 0.4921, 0.0019], ["Si", 0.1661, 0.8336, 0.0012], ["Si", 0.0002, 0.0035, 0.9981], ["Si", 0.1628, 0.3291, 0.0029], ["Si", 0.3278, 0.6677, 0.9974], ["Si", 0.3389, 0.1702, 0.0007], ["Si", 0.4938, 0.4989, 0.9989], ["Si", 0.6669, 0.8314, 0.9962], ["Si", 0.4995, 0.0015, 0.999], ["Si", 0.6671, 0.3376, 0.9984], ["Si", 0.8338, 0.6666, 0.997], ["Si", 0.8275, 0.1653, 0.0008], ["C", 0.1634, 0.6655, 0.0135], ["C", 0.3337, 0.0002, 0.0138], ["C", 0.168, 0.1642, 0.014], ["C", 0.3292, 0.5014, 0.0135], ["C", 0.4992, 0.833, 0.0114], ["C", 0.5008, 0.3362, 0.0138], ["C", 0.6656, 0.6657, 0.0119], ["C", 0.8317, 0.9985, 0.0125], ["C", 0.6631, 0.1682, 0.0134], ["C", 0.8323, 0.5013, 0.0135], ["C", 0.9984, 0.835, 0.0124], ["C", 0.9962, 0.3276, 0.0156], ["Si", 0.1666, 0.6666, 0.0552], ["Si", 0.3338, 0.0001, 0.0555], ["Si", 0.1667, 0.1656, 0.0556], ["Si", 0.3332, 0.5011, 0.0551], ["Si", 0.5002, 0.833, 0.0541], ["Si", 0.5006, 0.3343, 0.0552], ["Si", 0.6667, 0.6667, 0.0541], ["Si", 0.8328, 0.999, 0.0546], ["Si", 0.6658, 0.167, 0.0551], ["Si", 0.8325, 0.5006, 0.055], ["Si", 0.9989, 0.8334, 0.0547], ["Si", 0.9991, 0.3321, 0.0563], ["C", 0.1667, 0.5, 0.069], ["C", 0.3333, 0.8333, 0.069], ["C", 0.1667, 1.0, 0.069], ["C", 0.3333, 0.3333, 0.069], ["C", 0.5, 0.6667, 0.069], ["C", 0.5, 0.1667, 0.069], ["C", 0.6667, 0.5, 0.069], ["C", 0.8333, 0.8333, 0.069], ["C", 0.6667, 1.0, 0.069], ["C", 0.8333, 0.3333, 0.069], ["C", 0.0, 0.6667, 0.069], ["C", 0.0, 0.1667, 0.069], ["Si", 0.1667, 0.5, 0.1107], ["Si", 0.3333, 0.8333, 0.1107], ["Si", 0.1667, 1.0, 0.1107], ["Si", 0.3333, 0.3333, 0.1107], ["Si", 0.5, 0.6667, 0.1107], ["Si", 0.5, 0.1667, 0.1107], ["Si", 0.6667, 0.5, 0.1107], ["Si", 0.8333, 0.8333, 0.1107], ["Si", 0.6667, 1.0, 0.1107], ["Si", 0.8333, 0.3333, 0.1107], ["Si", 0.0, 0.6667, 0.1107], ["Si", 0.0, 0.1667, 0.1107], ["C", 0.1667, 0.6667, 0.1245], ["C", 0.3333, 0.0, 0.1245], ["C", 0.1667, 0.1667, 0.1245], ["C", 0.3333, 0.5, 0.1245], ["C", 0.5, 0.8333, 0.1245], ["C", 0.5, 0.3333, 0.1245], ["C", 0.6667, 0.6667, 0.1245], ["C", 0.8333, 0.0, 0.1245], ["C", 0.6667, 0.1667, 0.1245], ["C", 0.8333, 0.5, 0.1245], ["C", 0.0, 0.8333, 0.1245], ["C", 0.0, 0.3333, 0.1245], ["Si", 0.1667, 0.6667, 0.166], ["Si", 0.3333, 0.0, 0.166], ["Si", 0.1667, 0.1667, 0.166], ["Si", 0.3333, 0.5, 0.166], ["Si", 0.5, 0.8333, 0.166], ["Si", 0.5, 0.3333, 0.166], ["Si", 0.6667, 0.6667, 0.166], ["Si", 0.8333, 0.0, 0.166], ["Si", 0.6667, 0.1667, 0.166], ["Si", 0.8333, 0.5, 0.166], ["Si", 0.0, 0.8333, 0.166], ["Si", 0.0, 0.3333, 0.166], ["C", 1.0, 0.5, 0.1797], ["C", 0.1667, 0.8333, 0.1797], ["C", 0.0, 0.0, 0.1797], ["C", 0.1667, 0.3333, 0.1797], ["C", 0.3333, 0.6667, 0.1797], ["C", 0.3333, 0.1667, 0.1797], ["C", 0.5, 0.5, 0.1797], ["C", 0.6667, 0.8333, 0.1797], ["C", 0.5, 1.0, 0.1797], ["C", 0.6667, 0.3333, 0.1797], ["C", 0.8333, 0.6667, 0.1797], ["C", 0.8333, 0.1667, 0.1797], ["Si", 1.0, 0.5, 0.2213], ["Si", 0.1667, 0.8333, 0.2213], ["Si", 0.0, 0.0, 0.2213], ["Si", 0.1667, 0.3333, 0.2213], ["Si", 0.3333, 0.6667, 0.2213], ["Si", 0.3333, 0.1667, 0.2213], ["Si", 0.5, 0.5, 0.2213], ["Si", 0.6667, 0.8333, 0.2213], ["Si", 0.5, 1.0, 0.2213], ["Si", 0.6667, 0.3333, 0.2213], ["Si", 0.8333, 0.6667, 0.2213], ["Si", 0.8333, 0.1667, 0.2213], ["C", 0.1667, 0.6667, 0.2352], ["C", 0.3333, 0.0, 0.2352], ["C", 0.1667, 0.1667, 0.2352], ["C", 0.3333, 0.5, 0.2352], ["C", 0.5, 0.8333, 0.2352], ["C", 0.5, 0.3333, 0.2352], ["C", 0.6667, 0.6667, 0.2352], ["C", 0.8333, 0.0, 0.2352], ["C", 0.6667, 0.1667, 0.2352], ["C", 0.8333, 0.5, 0.2352], ["C", 0.0, 0.8333, 0.2352], ["C", 0.0, 0.3333, 0.2352], ["H", 0.1667, 0.6667, 0.2587], ["H", 0.3333, 0.0, 0.2587], ["H", 0.1667, 0.1667, 0.2587], ["H", 0.3333, 0.5, 0.2587], ["H", 0.5, 0.8333, 0.2587], ["H", 0.5, 0.3333, 0.2587], ["H", 0.6667, 0.6667, 0.2587], ["H", 0.8333, 0.0, 0.2587], ["H", 0.6667, 0.1667, 0.2587], ["H", 0.8333, 0.5, 0.2587], ["H", 0.0, 0.8333, 0.2587], ["H", 0.0, 0.3333, 0.2587], ["O", 0.1529, 0.0596, 0.7955], ["N", 0.8417, 0.67, 0.9584], ["O", 0.717, 0.6679, 0.9017], ["O", 0.3496, 0.1655, 0.9639], ["La", 0.0872, 0.9382, 0.675], ["La", 0.6502, 0.2521, 0.7995], ["N", 0.3169, 0.9752, 0.842], ["La", 0.2389, 0.1791, 0.7512], ["Zr", 0.1577, 0.2188, 0.8277], ["O", 0.3009, 0.9842, 0.7559], ["O", 0.5149, 0.3219, 0.7669], ["Zr", 0.6354, 0.6843, 0.6639], ["O", 0.0805, 0.3541, 0.8433], ["O", 0.1692, 0.2301, 0.69], ["O", 0.3255, 0.0234, 0.6964], ["O", 0.8472, 0.1777, 0.6379], ["O", 0.8775, 0.1486, 0.6935], ["O", 0.4362, 0.5619, 0.6868], ["Zr", 0.4612, 0.2136, 0.867], ["O", 0.6728, 0.3361, 0.6418], ["Zr", 0.4327, 0.9491, 0.7268], ["N", 0.473, 0.4873, 0.9613], ["N", 0.8112, 0.9825, 0.7631], ["Zr", 0.1844, 0.6665, 0.6667], ["O", 0.7388, 0.6432, 0.7563], ["O", 0.3095, 0.7732, 0.8834], ["O", 0.3237, 0.6646, 0.6364], ["N", 0.329, 0.0615, 0.9038], ["O", 0.622, 0.0199, 0.8215], ["Zr", 0.5399, 0.1804, 0.9324], ["O", 0.7774, 0.4222, 0.7185], ["La", 0.5084, 0.8484, 0.9265], ["O", 0.9965, 0.4964, 0.6402], ["O", 0.704, 0.8606, 0.6937], ["La", 0.0345, 0.6218, 0.9339], ["N", 0.8112, 0.6683, 0.6417], ["O", 0.7238, 0.6205, 0.6983], ["O", 0.9551, 0.0409, 0.8388], ["N", 0.3665, 0.6139, 0.8401], ["N", 0.6761, 0.3056, 0.8487], ["Zr", 0.4836, 0.1558, 0.6683], ["Zr", 0.3412, 0.6052, 0.7251], ["Zr", 0.5382, 0.6314, 0.8708], ["O", 0.8824, 0.3754, 0.7794], ["N", 0.5895, 0.365, 0.9007], ["Zr", 0.6989, 0.0117, 0.6662], ["N", 0.0076, 0.5921, 0.8747], ["O", 0.9898, 0.8911, 0.7261], ["N", 0.0199, 0.6799, 0.6889], ["O", 0.1655, 0.5729, 0.7501], ["O", 0.1744, 0.8267, 0.6387], ["O", 0.0449, 0.7409, 0.794], ["La", 0.1238, 0.5189, 0.8], ["O", 0.4935, 0.3269, 0.6937], ["O", 0.1515, 0.3118, 0.9667], ["Zr", 0.2376, 0.9146, 0.7983], ["O", 0.6217, 0.0954, 0.9034], ["Zr", 0.4357, 0.8365, 0.8425], ["Zr", 0.8309, 0.5349, 0.6711], ["N", 0.3451, 0.1815, 0.6414], ["Zr", 0.9761, 0.1974, 0.9383], ["Zr", 0.8385, 0.844, 0.932], ["O", 0.5004, 0.5053, 0.6358], ["La", 0.7933, 0.1126, 0.8664], ["Zr", 0.3522, 0.359, 0.6671], ["La", 0.8693, 0.84, 0.8099], ["Zr", 0.7836, 0.8327, 0.7326], ["O", 0.5994, 0.0836, 0.7584], ["O", 0.4089, 0.4663, 0.7424], ["Zr", 0.0344, 0.2888, 0.668], ["O", 0.8753, 0.0368, 0.9077], ["N", 0.3889, 0.5781, 0.901], ["La", 0.9838, 0.6504, 0.7402], ["O", 0.626, 0.7567, 0.804], ["O", 0.5235, 0.0204, 0.6396], ["O", 0.9889, 0.4658, 0.9669], ["N", 0.3134, 0.6663, 0.9591], ["O", 0.1726, 0.8417, 0.9641], ["N", 0.6598, 0.8497, 0.6375], ["N", 0.0129, 0.0209, 0.9587], ["Zr", 0.2961, 0.4875, 0.9409], ["O", 0.0409, 0.854, 0.9101], ["Zr", 0.602, 0.4582, 0.731], ["Zr", 0.6418, 0.5076, 0.9384], ["O", 0.1899, 0.3466, 0.636], ["Zr", 0.1794, 0.5201, 0.8761], ["Zr", 0.772, 0.4995, 0.8698], ["O", 0.3577, 0.8106, 0.799], ["Zr", 0.1855, 0.0051, 0.9406], ["O", 0.7011, 0.6013, 0.841], ["O", 0.8212, 0.1679, 0.9647], ["O", 0.6043, 0.8461, 0.8697], ["Zr", 0.1952, 0.8721, 0.8787], ["O", 0.3318, 0.7692, 0.6988], ["O", 0.13, 0.4729, 0.69], ["La", 0.8225, 0.2254, 0.7366], ["O", 0.002, 0.0246, 0.6385], ["N", 0.6812, 0.8339, 0.9582], ["N", 0.3685, 0.3064, 0.842], ["N", 0.4949, 0.7925, 0.7435], ["La", 0.478, 0.5068, 0.801], ["N", 0.0901, 0.3834, 0.9117], ["O", 0.4984, 0.0113, 0.9624], ["Zr", 0.6053, 0.9075, 0.7806], ["N", 0.6628, 0.345, 0.9605], ["O", 0.5988, 0.0809, 0.6976], ["O", 0.2133, 0.3425, 0.7903]]}, "structure_after_r2scan": {"lattice_angstrom": [[9.228, 5.328, 0.0], [-9.228, 5.328, 0.0], [0.0, 0.0, 45.505]], "sites_fractional": [["Si", 0.9981, 0.5009, 0.6027], ["Si", 0.17, 0.8323, 0.6028], ["Si", 0.0004, 0.0076, 0.6034], ["Si", 0.1736, 0.3368, 0.6001], ["Si", 0.334, 0.6671, 0.6011], ["Si", 0.3344, 0.1678, 0.6035], ["Si", 0.5022, 0.5014, 0.5998], ["Si", 0.6655, 0.8362, 0.6009], ["Si", 0.5034, 0.0018, 0.6027], ["Si", 0.668, 0.3346, 0.6045], ["Si", 0.8314, 0.6699, 0.6045], ["Si", 0.8359, 0.1686, 0.6016], ["C", 0.1651, 0.6653, 0.5882], ["C", 0.3356, 0.0012, 0.5896], ["C", 0.169, 0.168, 0.5882], ["C", 0.3365, 0.5025, 0.587], ["C", 0.4988, 0.8355, 0.5879], ["C", 0.5021, 0.333, 0.5889], ["C", 0.668, 0.6694, 0.5879], ["C", 0.8344, 0.0027, 0.5879], ["C", 0.6691, 0.1696, 0.5893], ["C", 0.8323, 0.5017, 0.5898], ["C", 0.0019, 0.8372, 0.5908], ["C", 0.0029, 0.3359, 0.5891], ["Si", 0.1659, 0.6662, 0.5469], ["Si", 0.3337, 0.0002, 0.5474], ["Si", 0.1672, 0.1663, 0.5469], ["Si", 0.3339, 0.5005, 0.5461], ["Si", 0.4995, 0.8339, 0.5467], ["Si", 0.5006, 0.3327, 0.5472], ["Si", 0.6673, 0.6672, 0.5467], ["Si", 0.8337, 0.0004, 0.5468], ["Si", 0.6669, 0.1673, 0.5473], ["Si", 0.8327, 0.5003, 0.5476], ["Si", 0.0001, 0.8339, 0.548], ["Si", 0.0003, 0.3338, 0.547], ["C", 0.1667, 0.5, 0.5332], ["C", 0.3333, 0.8333, 0.5332], ["C", 0.1667, 1.0, 0.5332], ["C", 0.3333, 0.3333, 0.5332], ["C", 0.5, 0.6667, 0.5332], ["C", 0.5, 0.1667, 0.5332], ["C", 0.6667, 0.5, 0.5332], ["C", 0.8333, 0.8333, 0.5332], ["C", 0.6667, 1.0, 0.5332], ["C", 0.8333, 0.3333, 0.5332], ["C", 0.0, 0.6667, 0.5332], ["C", 0.0, 0.1667, 0.5332], ["Si", 0.1667, 0.5, 0.4916], ["Si", 0.3333, 0.8333, 0.4916], ["Si", 0.1667, 1.0, 0.4916], ["Si", 0.3333, 0.3333, 0.4916], ["Si", 0.5, 0.6667, 0.4916], ["Si", 0.5, 0.1667, 0.4916], ["Si", 0.6667, 0.5, 0.4916], ["Si", 0.8333, 0.8333, 0.4916], ["Si", 0.6667, 1.0, 0.4916], ["Si", 0.8333, 0.3333, 0.4916], ["Si", 0.0, 0.6667, 0.4916], ["Si", 0.0, 0.1667, 0.4916], ["C", 0.1667, 0.6667, 0.4777], ["C", 0.3333, 0.0, 0.4777], ["C", 0.1667, 0.1667, 0.4777], ["C", 0.3333, 0.5, 0.4777], ["C", 0.5, 0.8333, 0.4777], ["C", 0.5, 0.3333, 0.4777], ["C", 0.6667, 0.6667, 0.4777], ["C", 0.8333, 0.0, 0.4777], ["C", 0.6667, 0.1667, 0.4777], ["C", 0.8333, 0.5, 0.4777], ["C", 0.0, 0.8333, 0.4777], ["C", 0.0, 0.3333, 0.4777], ["Si", 0.1667, 0.6667, 0.4362], ["Si", 0.3333, 0.0, 0.4362], ["Si", 0.1667, 0.1667, 0.4362], ["Si", 0.3333, 0.5, 0.4362], ["Si", 0.5, 0.8333, 0.4362], ["Si", 0.5, 0.3333, 0.4362], ["Si", 0.6667, 0.6667, 0.4362], ["Si", 0.8333, 0.0, 0.4362], ["Si", 0.6667, 0.1667, 0.4362], ["Si", 0.8333, 0.5, 0.4362], ["Si", 0.0, 0.8333, 0.4362], ["Si", 0.0, 0.3333, 0.4362], ["C", 1.0, 0.5, 0.4225], ["C", 0.1667, 0.8333, 0.4225], ["C", 0.0, 0.0, 0.4225], ["C", 0.1667, 0.3333, 0.4225], ["C", 0.3333, 0.6667, 0.4225], ["C", 0.3333, 0.1667, 0.4225], ["C", 0.5, 0.5, 0.4225], ["C", 0.6667, 0.8333, 0.4225], ["C", 0.5, 1.0, 0.4225], ["C", 0.6667, 0.3333, 0.4225], ["C", 0.8333, 0.6667, 0.4225], ["C", 0.8333, 0.1667, 0.4225], ["Si", 1.0, 0.5, 0.3809], ["Si", 0.1667, 0.8333, 0.3809], ["Si", 0.0, 0.0, 0.3809], ["Si", 0.1667, 0.3333, 0.3809], ["Si", 0.3333, 0.6667, 0.3809], ["Si", 0.3333, 0.1667, 0.3809], ["Si", 0.5, 0.5, 0.3809], ["Si", 0.6667, 0.8333, 0.3809], ["Si", 0.5, 1.0, 0.3809], ["Si", 0.6667, 0.3333, 0.3809], ["Si", 0.8333, 0.6667, 0.3809], ["Si", 0.8333, 0.1667, 0.3809], ["C", 0.1667, 0.6667, 0.367], ["C", 0.3333, 0.0, 0.367], ["C", 0.1667, 0.1667, 0.367], ["C", 0.3333, 0.5, 0.367], ["C", 0.5, 0.8333, 0.367], ["C", 0.5, 0.3333, 0.367], ["C", 0.6667, 0.6667, 0.367], ["C", 0.8333, 0.0, 0.367], ["C", 0.6667, 0.1667, 0.367], ["C", 0.8333, 0.5, 0.367], ["C", 0.0, 0.8333, 0.367], ["C", 0.0, 0.3333, 0.367], ["H", 0.1667, 0.6667, 0.3435], ["H", 0.3333, 0.0, 0.3435], ["H", 0.1667, 0.1667, 0.3435], ["H", 0.3333, 0.5, 0.3435], ["H", 0.5, 0.8333, 0.3435], ["H", 0.5, 0.3333, 0.3435], ["H", 0.6667, 0.6667, 0.3435], ["H", 0.8333, 0.0, 0.3435], ["H", 0.6667, 0.1667, 0.3435], ["H", 0.8333, 0.5, 0.3435], ["H", 0.0, 0.8333, 0.3435], ["H", 0.0, 0.3333, 0.3435], ["Si", 0.9945, 0.4903, 0.0024], ["Si", 0.166, 0.8322, 0.0013], ["Si", 0.0011, 0.0018, 0.9983], ["Si", 0.1622, 0.3268, 0.0031], ["Si", 0.3279, 0.6657, 0.9975], ["Si", 0.3379, 0.1674, 0.0008], ["Si", 0.4946, 0.4962, 0.9996], ["Si", 0.6677, 0.83, 0.9965], ["Si", 0.4995, 0.9988, 0.9995], ["Si", 0.6664, 0.3348, 0.9988], ["Si", 0.8332, 0.6639, 0.9974], ["Si", 0.8283, 0.164, 0.0012], ["C", 0.1633, 0.664, 0.0136], ["C", 0.3336, 0.9982, 0.014], ["C", 0.1683, 0.163, 0.0142], ["C", 0.3291, 0.4993, 0.0135], ["C", 0.4995, 0.831, 0.0116], ["C", 0.5001, 0.3332, 0.0141], ["C", 0.6656, 0.6641, 0.0123], ["C", 0.8323, 0.9975, 0.0127], ["C", 0.6634, 0.1662, 0.0136], ["C", 0.8317, 0.4991, 0.0138], ["C", 0.9983, 0.8331, 0.0125], ["C", 0.9965, 0.3266, 0.0159], ["Si", 0.1665, 0.6664, 0.0552], ["Si", 0.3337, 0.9998, 0.0554], ["Si", 0.1668, 0.1653, 0.0556], ["Si", 0.333, 0.5006, 0.0551], ["Si", 0.5002, 0.8326, 0.0542], ["Si", 0.5003, 0.3335, 0.0553], ["Si", 0.6668, 0.6664, 0.0543], ["Si", 0.833, 0.9988, 0.0546], ["Si", 0.6658, 0.1667, 0.0551], ["Si", 0.8322, 0.5001, 0.0551], ["Si", 0.9989, 0.8331, 0.0547], ["Si", 0.999, 0.3318, 0.0563], ["C", 0.1667, 0.5, 0.069], ["C", 0.3333, 0.8333, 0.069], ["C", 0.1667, 1.0, 0.069], ["C", 0.3333, 0.3333, 0.069], ["C", 0.5, 0.6667, 0.069], ["C", 0.5, 0.1667, 0.069], ["C", 0.6667, 0.5, 0.069], ["C", 0.8333, 0.8333, 0.069], ["C", 0.6667, 1.0, 0.069], ["C", 0.8333, 0.3333, 0.069], ["C", 0.0, 0.6667, 0.069], ["C", 0.0, 0.1667, 0.069], ["Si", 0.1667, 0.5, 0.1107], ["Si", 0.3333, 0.8333, 0.1107], ["Si", 0.1667, 1.0, 0.1107], ["Si", 0.3333, 0.3333, 0.1107], ["Si", 0.5, 0.6667, 0.1107], ["Si", 0.5, 0.1667, 0.1107], ["Si", 0.6667, 0.5, 0.1107], ["Si", 0.8333, 0.8333, 0.1107], ["Si", 0.6667, 1.0, 0.1107], ["Si", 0.8333, 0.3333, 0.1107], ["Si", 0.0, 0.6667, 0.1107], ["Si", 0.0, 0.1667, 0.1107], ["C", 0.1667, 0.6667, 0.1245], ["C", 0.3333, 0.0, 0.1245], ["C", 0.1667, 0.1667, 0.1245], ["C", 0.3333, 0.5, 0.1245], ["C", 0.5, 0.8333, 0.1245], ["C", 0.5, 0.3333, 0.1245], ["C", 0.6667, 0.6667, 0.1245], ["C", 0.8333, 0.0, 0.1245], ["C", 0.6667, 0.1667, 0.1245], ["C", 0.8333, 0.5, 0.1245], ["C", 0.0, 0.8333, 0.1245], ["C", 0.0, 0.3333, 0.1245], ["Si", 0.1667, 0.6667, 0.166], ["Si", 0.3333, 0.0, 0.166], ["Si", 0.1667, 0.1667, 0.166], ["Si", 0.3333, 0.5, 0.166], ["Si", 0.5, 0.8333, 0.166], ["Si", 0.5, 0.3333, 0.166], ["Si", 0.6667, 0.6667, 0.166], ["Si", 0.8333, 0.0, 0.166], ["Si", 0.6667, 0.1667, 0.166], ["Si", 0.8333, 0.5, 0.166], ["Si", 0.0, 0.8333, 0.166], ["Si", 0.0, 0.3333, 0.166], ["C", 1.0, 0.5, 0.1797], ["C", 0.1667, 0.8333, 0.1797], ["C", 0.0, 0.0, 0.1797], ["C", 0.1667, 0.3333, 0.1797], ["C", 0.3333, 0.6667, 0.1797], ["C", 0.3333, 0.1667, 0.1797], ["C", 0.5, 0.5, 0.1797], ["C", 0.6667, 0.8333, 0.1797], ["C", 0.5, 1.0, 0.1797], ["C", 0.6667, 0.3333, 0.1797], ["C", 0.8333, 0.6667, 0.1797], ["C", 0.8333, 0.1667, 0.1797], ["Si", 1.0, 0.5, 0.2213], ["Si", 0.1667, 0.8333, 0.2213], ["Si", 0.0, 0.0, 0.2213], ["Si", 0.1667, 0.3333, 0.2213], ["Si", 0.3333, 0.6667, 0.2213], ["Si", 0.3333, 0.1667, 0.2213], ["Si", 0.5, 0.5, 0.2213], ["Si", 0.6667, 0.8333, 0.2213], ["Si", 0.5, 1.0, 0.2213], ["Si", 0.6667, 0.3333, 0.2213], ["Si", 0.8333, 0.6667, 0.2213], ["Si", 0.8333, 0.1667, 0.2213], ["C", 0.1667, 0.6667, 0.2352], ["C", 0.3333, 0.0, 0.2352], ["C", 0.1667, 0.1667, 0.2352], ["C", 0.3333, 0.5, 0.2352], ["C", 0.5, 0.8333, 0.2352], ["C", 0.5, 0.3333, 0.2352], ["C", 0.6667, 0.6667, 0.2352], ["C", 0.8333, 0.0, 0.2352], ["C", 0.6667, 0.1667, 0.2352], ["C", 0.8333, 0.5, 0.2352], ["C", 0.0, 0.8333, 0.2352], ["C", 0.0, 0.3333, 0.2352], ["H", 0.1667, 0.6667, 0.2587], ["H", 0.3333, 0.0, 0.2587], ["H", 0.1667, 0.1667, 0.2587], ["H", 0.3333, 0.5, 0.2587], ["H", 0.5, 0.8333, 0.2587], ["H", 0.5, 0.3333, 0.2587], ["H", 0.6667, 0.6667, 0.2587], ["H", 0.8333, 0.0, 0.2587], ["H", 0.6667, 0.1667, 0.2587], ["H", 0.8333, 0.5, 0.2587], ["H", 0.0, 0.8333, 0.2587], ["H", 0.0, 0.3333, 0.2587], ["O", 0.1441, 0.0346, 0.7932], ["N", 0.8388, 0.6639, 0.9588], ["O", 0.7167, 0.6644, 0.9019], ["O", 0.3471, 0.159, 0.9641], ["La", 0.0883, 0.927, 0.6723], ["La", 0.6426, 0.2323, 0.8008], ["N", 0.3029, 0.9444, 0.842], ["La", 0.2146, 0.1202, 0.7445], ["Zr", 0.1476, 0.1942, 0.826], ["O", 0.2826, 0.9429, 0.7551], ["O", 0.5351, 0.3232, 0.767], ["Zr", 0.6356, 0.6782, 0.6638], ["O", 0.0716, 0.3295, 0.845], ["O", 0.1702, 0.2108, 0.6909], ["O", 0.3222, 0.0275, 0.6989], ["O", 0.8432, 0.1721, 0.6386], ["O", 0.8716, 0.1305, 0.6948], ["O", 0.435, 0.5531, 0.6874], ["Zr", 0.4565, 0.1953, 0.8683], ["O", 0.669, 0.3306, 0.6417], ["Zr", 0.4277, 0.9321, 0.7263], ["N", 0.4757, 0.4831, 0.9621], ["N", 0.8036, 0.9544, 0.7643], ["Zr", 0.1789, 0.6473, 0.6659], ["O", 0.7509, 0.6419, 0.7554], ["O", 0.3044, 0.7544, 0.8848], ["O", 0.3256, 0.6589, 0.6366], ["N", 0.3316, 0.0473, 0.9038], ["O", 0.61, 0.9986, 0.821], ["Zr", 0.5432, 0.1732, 0.9332], ["O", 0.783, 0.4169, 0.7172], ["La", 0.5106, 0.8428, 0.9264], ["O", 0.9893, 0.498, 0.6396], ["O", 0.6942, 0.85, 0.6941], ["La", 0.0417, 0.6169, 0.9348], ["N", 0.8136, 0.6676, 0.6424], ["O", 0.7266, 0.6184, 0.6983], ["O", 0.9473, 0.0166, 0.8376], ["N", 0.3594, 0.5939, 0.8416], ["N", 0.6785, 0.2829, 0.8504], ["Zr", 0.4822, 0.1521, 0.6685], ["Zr", 0.3339, 0.5882, 0.7253], ["Zr", 0.5403, 0.6219, 0.8707], ["O", 0.8733, 0.3477, 0.7809], ["N", 0.5877, 0.3565, 0.9002], ["Zr", 0.6928, 0.0026, 0.666], ["N", 0.0093, 0.59, 0.8747], ["O", 0.0045, 0.9033, 0.7251], ["N", 0.0202, 0.6715, 0.6886], ["O", 0.153, 0.5453, 0.7497], ["O", 0.1793, 0.8205, 0.6388], ["O", 0.0321, 0.7154, 0.7944], ["La", 0.1129, 0.4936, 0.8006], ["O", 0.4976, 0.3255, 0.6931], ["O", 0.1485, 0.308, 0.967], ["Zr", 0.2242, 0.8872, 0.7987], ["O", 0.6323, 0.0927, 0.9052], ["Zr", 0.4269, 0.8166, 0.8423], ["Zr", 0.8312, 0.5265, 0.6707], ["N", 0.3417, 0.1724, 0.6417], ["Zr", 0.9744, 0.1916, 0.9383], ["Zr", 0.8402, 0.8387, 0.9326], ["O", 0.4996, 0.4999, 0.6361], ["La", 0.7925, 0.0982, 0.8656], ["Zr", 0.3521, 0.3556, 0.6671], ["La", 0.8588, 0.8181, 0.8074], ["Zr", 0.7907, 0.8257, 0.731], ["O", 0.5906, 0.0649, 0.7586], ["O", 0.42, 0.468, 0.7436], ["Zr", 0.0302, 0.2582, 0.6682], ["O", 0.8765, 0.0304, 0.9075], ["N", 0.3928, 0.5617, 0.9018], ["La", 0.9919, 0.6402, 0.7394], ["O", 0.6115, 0.7348, 0.8047], ["O", 0.5217, 0.0157, 0.6397], ["O", 0.9834, 0.4609, 0.9674], ["N", 0.3131, 0.6608, 0.9592], ["O", 0.1724, 0.8389, 0.9644], ["N", 0.6594, 0.8436, 0.6379], ["N", 0.0136, 0.0156, 0.959], ["Zr", 0.2991, 0.4817, 0.9416], ["O", 0.0397, 0.8449, 0.9106], ["Zr", 0.6013, 0.4538, 0.7314], ["Zr", 0.641, 0.5031, 0.9382], ["O", 0.1911, 0.3424, 0.6365], ["Zr", 0.18, 0.5051, 0.8763], ["Zr", 0.7687, 0.4813, 0.8693], ["O", 0.3408, 0.7802, 0.7997], ["Zr", 0.1874, 0.0006, 0.9397], ["O", 0.6863, 0.5738, 0.8414], ["O", 0.8228, 0.1657, 0.9651], ["O", 0.5971, 0.8345, 0.8703], ["Zr", 0.1796, 0.8408, 0.8784], ["O", 0.3187, 0.7523, 0.6994], ["O", 0.125, 0.4506, 0.6881], ["La", 0.8109, 0.2187, 0.7359], ["O", 0.0017, 0.0319, 0.6392], ["N", 0.6826, 0.8314, 0.9584], ["N", 0.3569, 0.2729, 0.8408], ["N", 0.4803, 0.776, 0.744], ["La", 0.466, 0.4808, 0.8006], ["N", 0.0918, 0.381, 0.9131], ["O", 0.4993, 0.0058, 0.9629], ["Zr", 0.5979, 0.8868, 0.7803], ["N", 0.6603, 0.3416, 0.9608], ["O", 0.5926, 0.0707, 0.6974], ["O", 0.2054, 0.3298, 0.7913]]}, "definitions": "The barrier for holes is the channel's valence edge less the insulator's, and that for electrons is the insulator's conduction edge less the channel's. By our own rule, the glass's valence edge passes over one filled level for every 20 anions, which in oxides usually puts it 0.2 to 0.7 eV under the highest, and with nitrogen can put it further. Its conduction edge passes over up to as many empty levels that are spread over fewer than ten atoms.", "run_times": ["r²SCAN and HSE06 on the channel's crystal (8 atoms): 8 s on 16 vCPUs (Intel Xeon).", "melt, quench and vibrations of the glass with PET-MAD, 6 runs (97 atoms): 1,765 to 2,330 s each on 4 vCPUs (AMD EPYC).", "r²SCAN relaxation of the glass in the DFT code, 6 runs (97 atoms): 179 to 598 s each on 16 vCPUs (AMD EPYC).", "levels of the glass in the DFT code, once with HSE06 and twice with dielectric-dependent PBE0, 6 runs (97 atoms): 242 to 508 s each on 16 vCPUs (AMD EPYC, Intel Xeon).", "melt and quench of the insulator on the channel with PET-MAD, 10 runs (275 atoms): 954 to 1,276 s each on 16 vCPUs (AMD EPYC).", "r²SCAN relaxation of the stack in the DFT code, 10 runs (371 atoms): 289 to 751 s each on 16 vCPUs (Intel Xeon)."]}